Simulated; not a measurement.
{"formula": "NaHf2(AsO4)3", "space_group": "R-3c", "property": "point defect", "of": {"defect": "N on O's site", "site": ["O", "36f", 0.0111, 0.1923, 0.1902]}, "method": {"name": "r²SCAN supercell at one k-point, searched from several starting structures in PBEsol, corrected for its size, and set against HSE06's band edges", "program": "VASP 6.6.1, with our DFT code for the band edges and the permittivity, and pydefect 0.10.1 for the correction", "known_error": "Twenty-four acceptors' levels were 0.26 eV from measured ones on average, and mostly too deep; formation energies were 0.5 eV off for Schottky and Frenkel pairs, nearly all in halides, and a like calculation of neutral oxygen vacancies was 0.8 eV off."}, "notes": ["Charges from +1 to −1 were calculated, in a supercell of 108 atoms whose images lie 9.3 Å apart. There, at one mean-value k-point, away from Γ, VASP relaxed eleven defect structures with PBEsol, and then, with r²SCAN, the best at each charge that the defect held. A relaxation stops, often at its first step in the second functional, once it is predicted to gain under 4 meV more in the first or 8 meV in the second, and that gain is counted. One that runs out of steps may have up to 50 meV left. The size correction (after Kumagai and Oba) uses a static permittivity of 8.4 to 9.5 by axis. Of two sites it is on the one that is lowest at a charge of −1, by 0.08 eV in PBEsol. Its other charges were started only there, and on another site its levels may differ.", "N₂ and O₂ are taken as no richer than at 1000 K and 1 bar, and all else is at 0 K.", "Each charge's spin was chosen at a k-point that splits degenerate levels, and in PBEsol unless another came close there, so a higher one may be the true one. Only the nearest neighbours are listed, so longer bonds may be left out. HSE06 often makes so wide a gap too narrow, by a few tenths of an eV or, in the widest, by over 2 eV, so levels may lie further from one edge or both than is given, and one just inside the true gap may be missed. The edges' error also passes into the formation energies of charged states, and of those with a shallow or localised carrier.", "The remaining notes are on the crystal's structure and ground state.", "The gap in r²SCAN is typically 20 to 30% too narrow, by our tests."], "caution": "Some of these results are doubtful; see the notes after them.", "structure": {"cell": {"a": 9.168, "c": 22.932}, "sites": [["Na", "6b", 0, 0, 0], ["Hf", "12c", 0, 0, 0.1426], ["As", "18e", 0.2909, 0, 0.25], ["O", "36f", 0.0111, 0.1923, 0.1902], ["O", "36f", 0.0227, 0.1838, 0.9166]], "relaxed_in": "r²SCAN", "starting_structure": "a calculated one from the Materials Cloud three-dimensional crystals database, as copied in the data set Massive Atomic Diversity"}, "values": {"host_band_gap_eV": 6.2, "stable_charges": [1, 0, -1], "transition_levels": [{"charges": "+1/0", "above_valence_band_eV": 1.55, "below_conduction_band_eV": 4.65}, {"charges": "0/-1", "above_valence_band_eV": 2.63, "below_conduction_band_eV": 3.56}], "formation_energy_with_fermi_level_at_valence_band_top_eV": {"+1": 2.4, "0": 3.96, "-1": 6.59}, "formation_energy_with_fermi_level_in_mid_gap_eV": 3.49, "growth_for_these_energies": {"favours_the_defect": "most", "chemical_potentials_from_elements_at_0_K_eV": {"N": -1.03, "O": -1.87}, "in_equilibrium_with": ["N₂ gas at 1000 K and 1 bar", "solid As₂O₃ from the Materials Project", "solid HfO₂ from the Materials Project", "solid NaHfO(AsO₄) from Alexandria"]}, "unpaired_electrons": {"+1": 2, "0": 1, "-1": 0}, "capture_of_a_carrier": {"charge_before": 0, "captures": "electron", "zero_phonon_line_eV": 3.56, "relaxation_energy_eV": 1.41, "mean_phonon_energy_meV": 63, "huang_rhys_factor": 22.3, "classical_barrier_to_nonradiative_capture_eV": 0.83, "emission_peak_if_radiative_eV": 2.16, "emission_width_at_300_K_eV": 0.77}}, "ground_state": {"method": "r²SCAN", "program": "our DFT code", "energy_above_hull_meV_per_atom": 0, "magnetic_order": "none"}, "notes_on_the_results": {"notes": ["Aligned by the mean electrostatic potential, HSE06's valence-band top lies 0.82 eV below r²SCAN's, and its conduction-band bottom 0.43 eV above r²SCAN's, whose gap is 4.95 eV with the supercell's settings. These values leave out spin–orbit coupling, which hardly changes the ground state's gap. Unless it is said below, a deep level stays put while those edges move, so its depth changes by that edge's shift.", "At a charge of −1, it has 1 As at 1.68 Å and 1 Hf at 1.94 Å, where O had 1 As at 1.67 Å and 1 Hf at 2.03 Å. At a charge of 0, with one unpaired electron and 80% of the atoms' spin on one N, it has 1 As at 1.75 Å and 1 Hf at 2.12 Å, where O had 1 As at 1.67 Å and 1 Hf at 2.03 Å. At a charge of +1, with two unpaired electrons and 79% of the atoms' spin on one N, it has 1 As at 1.85 Å and 1 Hf at 2.29 Å, where O had 1 As at 1.67 Å and 1 Hf at 2.03 Å.", "At a charge of 0 the defect can capture an electron from the conduction-band bottom, which frees 3.56 eV. The atoms then move, by 3.7 amu^½ Å in mass-weighted distance, and give 1.41 eV to phonons, so the emission peaks at 2.16 eV. Of that relaxation, 0.37 eV is the correction for the cell's size, mostly for the ions' polarisation beyond it. The motion and its forces are only those within the cell. By the forces that set off that motion, the phonons' mean energy is 63 meV, and so the Huang–Rhys factor is 22. That makes the band 0.70 eV wide at half its height in the cold, and 0.77 eV at 300 K. The two states' parabolas cross 0.83 eV up, which is the classical barrier to capture without light. Any error in HSE06's gap passes into these energies. Stiff modes rule the phonons' mean energy, so the Huang–Rhys factor is a lower bound. The electron is taken from its band's edge, though by this method it first traps itself in this crystal, by 1.29 eV, which would lower the zero-phonon line by as much. In our tests in GaN, this method's emission peaks were 0.15 to 0.9 eV too low."]}, "run_times": {"this_property": ["Our DFT code, HSE06 single point (36 atoms, 2×2×2 k-mesh): 71 s on 16 vCPUs (AMD EPYC).", "Our DFT code, r²SCAN single point with band energies (36 atoms, 50 k-points, bands at 4 k-points): 10 s on 16 vCPUs (AMD EPYC).", "Our DFT code, r²SCAN DFPT Γ-point phonons, permittivity and Born charges with their ground state (36 atoms, 16 k-points, further k-points of its own for the field's response): 96 s on 16 vCPUs (AMD EPYC).", "pydefect, finite-size charge corrections, 12 runs: 2 to 3 s each on 4 vCPUs, summing to 32 s.", "Its runs, timed or not, include those on the perfect crystal, and any on an element, but not those behind its hull of competing phases."]}}